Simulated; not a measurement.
{"formula": "SrSiP2", "space_group": "I-42d", "property": "effective masses", "method": {"name": "r²SCAN without spin–orbit coupling or phonons, as the bare bands' conductivity masses, averaged over each edge's carriers at 300 K", "program": "The DFT code and BoltzTraP2 26.3.1", "known_error": "In our tests against HSE06 with spin–orbit coupling, r²SCAN's mean masses were 8% off for the electrons of 12 semiconductors and 13% off for the holes of nine, which were mostly too light."}, "notes": ["A carrier's mass is the harmonic mean over directions.", "The distance to the next band is the least at one k-point, among the states within 0.1 eV of the edge.", "The remaining notes are on the crystal's structure and ground state.", "The gap in r²SCAN is typically 20 to 30% too narrow, by our tests."], "values": {"electron_mass_mₑ": 0.6, "electron_masses_by_direction_mₑ": {"in the ab plane": 0.56, "along c": 0.7}, "electron_density_of_states_mass_mₑ": 0.59, "effective_density_of_conduction_states_at_300_K_per_cm3": 1.1e+19, "conduction_bottom_at": "Γ", "distance_to_the_next_conduction_band_eV": 1.22, "hole_mass_mₑ": 0.47, "hole_masses_by_direction_mₑ": {"in the ab plane": 0.65, "along c": 0.3}, "hole_density_of_states_mass_mₑ": 0.48, "effective_density_of_valence_states_at_300_K_per_cm3": 8.3e+18, "valence_top_at": "Γ", "distance_to_the_next_valence_band_eV": 1.13}, "structure": {"cell": {"a": 6.85, "c": 7.84}, "sites": [["Sr", "4a", 0, 0, 0], ["Si", "4b", 0, 0, 0.5], ["P", "8d", 0.3424, 0.25, 0.125]], "relaxed_in": "r²SCAN", "starting_structure": "a calculated one from the Alexandria database"}, "ground_state": {"method": "r²SCAN", "program": "dft", "energy_above_hull_meV_per_atom": 15, "magnetic_order": "none"}, "notes_on_the_results": {"notes": ["The remaining notes are on the crystal's structure and ground state.", "The crystal lies 15 meV per atom above another structure of this formula, one from Alexandria in space group C2/c."]}, "run_times": {"this_property": ["r²SCAN single point with band energies, 2 runs (8 atoms, 75 k-points): 10 s (bands at 43 k-points) and 12 s (bands at 40 k-points) on 4 vCPUs (AMD EPYC).", "r²SCAN single point with band energies, 4 runs (8 atoms, 75 k-points): from 11 s (bands at 203 k-points) to 13 s (bands at 320 k-points) on 16 vCPUs (AMD EPYC), summing to 48 s.", "BoltzTraP2, band interpolation and Boltzmann transport (8 atoms, 3 bands, 515 irreducible k-points): 15 s on 4 vCPUs (Intel Xeon).", "Together these used 15 vCPU-minutes."]}}